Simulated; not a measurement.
{"formula": "TiFeH", "space_group": "Pmma", "property": "surface energy and work function", "of": {"face": "(1 0 1)", "termination": "half a plane of H, with Fe at 0.13 Å beneath it as cut"}, "method": {"name": "r²SCAN on a slab", "program": "dft", "known_error": "In our r²SCAN tests on four faces of Fe and Ni, work functions were 0.25 to 1.0 eV too low, and Fe's mean surface energy matched measurement; other magnets' are untested."}, "notes": ["The slab was started in the crystal's magnetic order, and no other was tried at the face.", "The surface stress is rough: in our test on one face of a metal, it went from 0.8 to 1.9 N/m with the mesh and the thickness.", "The moments are sizes, for each element's outermost atoms, however deep those lie. Each is within a sphere whose radius is about 0.4 of its atom's shortest bond, so a change in that bond at the face changes the value by that alone.", "The cut leaves half of one plane on each side, and a face that ends in a whole plane can have very different values.", "The cut breaks 42.7 Ti–Fe (2.66 to 2.85 Å), 16.0 Fe–H (1.70 Å), 10.7 Ti–H (2.17 Å), 10.7 Ti–Ti (3.10 to 3.15 Å) and 5.3 Fe–Fe (2.87 Å) bonds per nm², for the two new faces together.", "The slab is bare and stoichiometric. A learned potential (PET-OMat) chose its cut and starting positions, from which r²SCAN relaxed it. A reconstruction may have been missed, and no other thickness was tried.", "The remaining notes are on the crystal's structure and ground state.", "r²SCAN can give a metal moments that are too large, or that the real one lacks, and can choose the wrong order."], "structure": {"cell": {"a": 4.392, "b": 2.996, "c": 4.451}, "sites": [["Ti", "2e", 0.25, 0, 0.2534], ["Fe", "2f", 0.25, 0.5, 0.7084], ["H", "2b", 0, 0.5, 0]], "relaxed_in": "r²SCAN", "starting_structure": "a calculated one from the Materials Project", "slab": {"atoms": 48, "thickness_A": 12.5, "surface_cell": {"a": 3.0, "b": 12.51, "gamma": 90.0}}}, "values": {"surface_energy_J_per_m2": 2.22, "work_function_eV": 3.99, "tensile_surface_stress_averaged_over_directions_N_per_m": 0.9, "outer_atoms_move_out_from_slab_middle_A": {"H": -0.15}, "moment_within_spheres_of_topmost_atoms_μB": {"Fe": {"least": 2.47, "greatest": 2.86}, "Ti": 0.63}, "their_moment_within_spheres_in_the_crystal_μB": {"Fe": 1.61, "Ti": 0.5}}, "ground_state": {"method": "r²SCAN", "program": "dft", "energy_above_hull_meV_per_atom": 124, "magnetic_order": "ferromagnetic"}, "notes_on_the_results": {"notes": ["Another cut of this face gives 2.22 J/m², as the mean of its two sides.", "Another cut of this face gives 2.49 J/m²."]}, "run_times": {"this_property": ["The learned potential PET-OMat, first guess at the structure, which DFT may not use (6 atoms): 12 s on 4 vCPUs (AMD EPYC).", "The learned potential PET-OMat, screening and relaxations of candidate slabs, 3 runs (at most 96 atoms): from 32 s (1 face) to 5.2 min (12 faces) on 16 vCPUs, summing to 6.5 min.", "r²SCAN relaxation in a fixed cell, 7 runs (spin-polarised, cell with vacuum): from 37 s (18 atoms, 117 k-points, 6 steps) to 1.8 min (48 atoms, 39 k-points, 6 steps) on 16 vCPUs (AMD EPYC), summing to 9.3 min.", "r²SCAN single point, 12 runs (spin-polarised): from 16 s (6 atoms, 3,705 k-points) to 2.3 min (48 atoms, 95 k-points, cell with vacuum) on 16 vCPUs (AMD EPYC), summing to 12 min.", "Together these used 7.4 vCPU-hours.", "These runs were for 7 cuts of its faces together."]}}